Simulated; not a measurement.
{"formula": "CaYCo4Ge4", "space_group": "P4/mmm", "property": "magnetocrystalline anisotropy and orbital moments", "method": {"name": "r²SCAN with spin–orbit coupling, in the projected form, by second variation, summed by tetrahedra, without the spins' canting", "program": "dft", "known_error": "On 20 ferromagnetic metals in our tests, given their measured structures and orders, it had the measured easy direction for 16 and the anisotropy constant within a factor of two for 10, but another order can reverse its sign. r²SCAN has no unique form for spins that can tilt. On 60 random magnets with small cells, in the DFT code but with smearing, older PAW data and coarser k-meshes, the spin–orbit part in its multicollinear form, which we trust less, differed from the projected form's by a median of 21%, and had the other sign for 6."}, "notes": ["In the calculated order, spins are opposed in all of the Co–Co pairs at 2.80 Å and in none at 3.96 Å. The real crystal's pattern can be another.", "The anisotropy is for 0 K, and includes the dipolar energy. We haven't tested the orbital moments against measurements.", "The remaining notes are on the crystal's structure and ground state.", "r²SCAN puts the magnetic metals Cr, Fe and Co too low in energy beside many of their compounds, so one that has been made can seem unstable, most of all where that element is among its competing phases."], "caution": "The crystal's structure or ground state is in some doubt; see the notes after the results.", "values": {"anisotropy_constant_MJ_per_m3": -0.0088, "anisotropy_energy_meV_per_magnetic_atom": -0.0022, "easy_plane_at_right_angles_to": "c", "direction_is_clear_of_the_k_point_error": false, "orbital_moments_μB": {"spins along c": {"Co": 0.055}, "spins along a": {"Co": 0.054}}}, "structure": {"cell": {"a": 3.957, "c": 10.155}, "sites": [["Ca", "1a", 0, 0, 0], ["Y", "1d", 0.5, 0.5, 0.5], ["Co", "4i", 0, 0.5, 0.2535], ["Ge", "2g", 0, 0, 0.3728], ["Ge", "2h", 0.5, 0.5, 0.1316]], "relaxed_in": "r²SCAN", "starting_structure": "a guess, made by putting other elements into a structure that a learned potential had relaxed, and scaling its cell"}, "ground_state": {"method": "r²SCAN", "program": "dft", "energy_above_hull_meV_per_atom": 6, "magnetic_order": "antiferromagnetic"}, "notes_on_the_results": {"notes": ["Spin–orbit coupling is added to the collinear state by second variation. In r²SCAN the spin moments within atomic spheres are Co ±0.92 μB.", "The spins come out lying in the plane at right angles to c. Along c they cost 0.0022 meV per magnetic atom more, so K = −0.0088 MJ/m³, to within about 0.0052 from the k-points and how they are summed. K is too near its error, so which direction is easier isn't settled.", "In meV per magnetic atom, the energy along a less that along c is made of −0.0079 from spin–orbit coupling in second variation with smearing, +0.0019 from removing the smearing and +0.0038 from the dipolar fields between the atoms (without a sample's shape). Half the change in each element's spin–orbit energy is Ca −0.0002, Y −0.0020, Co −0.0090, Ge +0.0020. That splits what two elements cause together equally between them, and would add up to the first part if second order were exact.", "Orbital moments are means over a site's atoms, projected on orthogonalised (Löwdin) atomic orbitals, in second variation, and positive where parallel to the atom's spin.", "The dipolar part is summed over the spin density of the run without spin–orbit coupling. It leaves out each atom's field on itself, taking an atom to be all the points that lie nearest to it. With touching spheres as the atoms, it would be +0.0027 meV per magnetic atom, in place of +0.0038.", "In its projected form, r²SCAN sees the spin density only along the direction that is being tested, so a tilt of the spins away from that direction has no exchange field. Symmetry lets the spins cant when they lie along some of these directions. The projected form leaves out the energy of that canting, which can exceed the whole anisotropy, and reverse its sign.", "The finest k-mesh has 2,304 points. The directions' energies are summed on it by tetrahedra, which have no smearing but converge more slowly with the k-mesh. The density, the spin and orbital moments and the elements' shares have a Gaussian smearing of 0.1 eV. The PAW data and the cutoff, of 561 eV, are the defaults of the DFT code.", "The remaining notes are on the crystal's structure and ground state.", "DFT often gives a metal weak moments that the real one lacks, so this one's may not be real."]}, "run_times": {"this_property": ["r²SCAN single point (10 atoms, 288 k-points, spin-polarised): 27 s on 8 vCPUs (Intel Xeon).", "NumPy and SciPy, dipolar sum over the spin density: 4 s on 8 vCPUs (Intel Xeon).", "r²SCAN single point with force-theorem magnetic anisotropy, continued from the converged state (10 atoms, 288 k-points, 2,304-point k-mesh for the non-self-consistent bands, spin-polarised): 3.2 min on 8 vCPUs (Intel Xeon).", "Together these used 30 vCPU-minutes."]}}